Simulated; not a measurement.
{"formula": "CuFe2Cl8", "space_group": "C2/m", "property": "effective masses", "method": {"name": "r²SCAN+U+rVV10 without spin–orbit coupling or phonons, as the bare bands' conductivity masses, averaged over each edge's carriers at 300 K", "program": "The DFT code and BoltzTraP2 26.3.1"}, "notes": ["A carrier's mass is the harmonic mean over directions.", "The distance to the next band is the least at one k-point, among the states within 0.1 eV of the edge.", "The moments are held in their order, which a real crystal may have lost at 300 K. Another order, even of nearly the same energy, can halve or double a heavy mass.", "Values are capped at 50 mₑ. A heavier mass is only rough, and the interpolation's noise can make it far too light.", "These masses can depend strongly on the U, and with the same U two codes differed by a quarter in one of our tests. Real carriers in such a crystal may hop as small polarons, which are left out.", "The remaining notes are on the crystal's structure and ground state.", "r²SCAN binds monovalent Cu in halides too weakly against divalent Cu and the metal, by 0.3 to 0.5 eV for each Cu atom in our tests against measurement. So it makes the real CuCl, CuBr and CuI unstable, and halides with less Cu too stable.", "r²SCAN+U+rVV10 can choose the wrong magnetic order, or give one to a crystal that really has none."], "caution": "Some of these results are doubtful; see the notes after them.", "structure": {"cell": {"a": 12.431, "b": 7.392, "c": 5.943, "beta": 96.36}, "sites": [["Cu", "2a", 0, 0, 0], ["Fe", "4i", 0.1709, 0, 0.624], ["Cl", "4i", 0.1568, 0, 0.2404], ["Cl", "4i", 0.3422, 0, 0.7216], ["Cl", "8j", 0.0862, 0.2316, 0.7647]], "relaxed_in": "r²SCAN+U+rVV10 (U = 2.5 eV on Fe)", "starting_structure": "a calculated one from the Alexandria database"}, "values": {"electron_mass_mₑ": 24, "electron_masses_by_direction_mₑ": {"along c": 12, "along b": 26, "normal to the bc plane": "over 50"}, "electron_density_of_states_mass_mₑ": 10, "effective_density_of_conduction_states_at_300_K_per_cm3": 8e+20, "distance_to_the_next_conduction_band_of_its_spin_eV": 1.28, "hole_mass_mₑ": 10, "hole_masses_by_direction_mₑ": {"along b": 3.5, "at 9° from c": "over 50", "at 9° from the normal to the bc plane": "over 50"}, "hole_density_of_states_mass_mₑ": 9.1, "effective_density_of_valence_states_at_300_K_per_cm3": 6.9e+20, "distance_to_the_next_valence_band_of_its_spin_eV": 0.22}, "ground_state": {"method": "r²SCAN+U+rVV10", "program": "dft", "energy_above_hull_meV_per_atom": 88, "magnetic_order": "antiferromagnetic"}, "notes_on_the_results": {"notes": ["Electrons: 12.2 mₑ along c, 26.4 along b and 260 normal to the bc plane, with a harmonic mean of 24.2. Their density-of-states mass, with all bands and valleys, is 10.1 mₑ. At the edge's own wavevector, the next band of its spin lies 1.30 eV higher. Among the states within 0.1 eV of the edge, that vertical distance falls to about 1.28 eV.", "Holes: 3.52 mₑ along b, 140 at 9° from c and 830 at 9° from the normal to the bc plane, with a harmonic mean of 10.3. Their density-of-states mass, with all bands and valleys, is 9.09 mₑ. At the edge's own wavevector, the next band of its spin lies 0.32 eV lower. Among the states within 0.1 eV of the edge, that vertical distance falls to about 0.22 eV.", "The gap of these bands, 0.56 eV, is well under HSE06's, 2.39, but HSE06 can overstate the gaps of such compounds, so either may be the nearer.", "The real crystal may be a metal, without these band edges.", "The magnetic cell is twice as large as the crystal's primitive cell. That folds the bands, so the next band can be the same one, brought from another wavevector.", "The remaining notes are on the crystal's structure and ground state.", "The crystal's relaxation moved far from the starting structure.", "Started from a learned potential's guess instead, DFT relaxes the crystal into another form, with space group C2/m and 25.37 Å³ per atom, which is 19 meV per atom lower.", "Another structure of this formula, one from Alexandria in space group C2/m too but with its atoms arranged differently, lies 19 meV per atom below the crystal.", "The crystal has moments on Cu, which has no U, and in our tests on such compounds the gap in r²SCAN+U+rVV10 was typically a third of HSE06's."], "on_the_method": {"known_error": "We have no test on magnets or on bands as narrow as its electrons' and holes', whose masses depend strongly on the functional and the U, and whose real carriers often hop as small polarons."}}, "run_times": {"this_property": ["r²SCAN+U+rVV10 single point with band energies, 4 runs (22 atoms, 72 k-points, spin-polarised): from 29 s (bands at 38 k-points) to 1.8 min (bands at 320 k-points) on 16 vCPUs (AMD EPYC), summing to 5.0 min.", "BoltzTraP2, band interpolation and Boltzmann transport (22 atoms, 6 bands, 155 irreducible k-points): 3 s on 4 vCPUs (Intel Xeon).", "Together these used 81 vCPU-minutes."]}}